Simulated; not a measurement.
{"formula": "Ba4Pd2CuZn", "space_group": "P-6m2", "property": "Bader charges", "method": {"name": "r²SCAN+rVV10, with Bader's analysis of the density", "program": "our DFT code", "known_error": "In our tests on over 100 crystals, our DFT code's and VASP's mean charges of an element differed by 0.01 e in the median, and by about 0.3 e at most, in perchlorates, where our DFT code's match a calculation with all the electrons."}, "notes": ["Sites are numbered by element in the order of the structure's list, and are given only where an element's atoms differ by 0.05 e or more.", "A Bader charge is not an oxidation state: in a salt it's usually smaller, and in an alloy it also counts how the atoms share the space.", "Our own script averages the atoms' charges, and gives any maximum of the density on a bond between two like atoms of a non-metal or metalloid to those atoms."], "caution": "Some of these results are doubtful; see the notes after them.", "values": {"mean_charges_e": null}, "structure": {"cell": {"a": 4.505, "c": 16.578}, "sites": [["Ba", "2g", 0, 0, 0.3709], ["Ba", "2h", "1/3", "2/3", 0.122], ["Pd", "1e", "2/3", "1/3", 0], ["Pd", "1f", "2/3", "1/3", 0.5], ["Cu", "1a", 0, 0, 0], ["Zn", "1d", "1/3", "2/3", 0.5]], "relaxed_in": "r²SCAN+rVV10", "starting_structure": "a calculated one from the Open Quantum Materials Database"}, "ground_state": {"method": "r²SCAN+rVV10", "program": "our DFT code", "energy_above_hull_meV_per_atom": 4, "magnetic_order": "none"}, "notes_on_the_results": {"notes": ["A run for this analysis departs from the ground state's: a moment differs by 0.15 μB. So one of the two isn't converged, or they are in different states. For that reason its figures, which follow, don't count as the crystal's values.", "Bader charges, in e, as each element's mean: Ba +0.79, Pd −1.18, Cu −0.49 and Zn −0.32.", "Where an element's atoms differ, their charges by site are: Ba1 +0.75, Ba2 +0.84, Pd1 −1.12 and Pd2 −1.24.", "The atoms' regions have mean volumes, in Å³, of: Ba 46.4, Pd 30.2, Cu 22.0 and Zn 23.2.", "The remaining notes are on the crystal's structure and ground state.", "No moments are counted, by the atomic spheres and the net moment, but the run that gives the ground state's energy is spin-polarised, which the real crystal may not be. Its spin density's absolute value adds up to 0.13 μB per atom. Other results here may be for a state without spin."]}, "run_times": {"this_property": ["Our DFT code, r²SCAN+rVV10 single point with Bader charges (8 atoms, 363 k-points, spin-polarised): 2.3 min on 16 vCPUs (AMD EPYC)."]}}